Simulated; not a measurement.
{"series": "Core levels after adsorption of single atoms on Si₀.₅Ge₀.₅(100)-(2×1), with one H on each dimer atom", "what_changes": "the element", "about": "These values are gathered from the members' own records, and the series may have further members that aren't given here. A pair of members is compared in the methods that have both. The methods disagree on it if two put it in opposite orders, each by more than any stated margin, and it's otherwise too close to tell if one is within that margin. Signs are counted likewise. A percentage is null where the mean size is within the margin. Agreement between methods doesn't show that they're right.", "quantities": [{"quantity": "shift from the substrate's own line, of a surface atom that the species has changed, in eV", "methods_and_checks": ["Plane-wave PAW DFT in VASP 6.6.1, as the difference of total energies with and without a core hole, corrected on a surface for the hole's periodic images. Each functional takes the same structure, which r²SCAN+rVV10 in our DFT code relaxed, mostly from a learned potential's proposal. Each element's binding energies are tied to one measured line, so the functionals' agreement on their size shows little, and it's their changes between members that test them. The runs have a frozen core, and on our test molecules r²SCAN's 2p shifts of Al, Si, P and S were on average 6 to 7% larger than all-electron PySCF's, by up to 0.6 eV, and some metals' were off by as large a share or more. A small shift whose initial- and final-state parts nearly cancel can be off by a larger one. A member with unlike atoms of an element gives the sort that its note names. Unless the quantity names an element, that atom can be of another element from one member to the next, as the one that binds comes first. Outside metals each face has its own zero, its vacuum level, so a change of binding energy between faces includes that of their potentials, and spectra wouldn't show it as it stands. Members can differ in their site and coverage, and their own records have the known errors."], "members": [{"member": "O", "note": "2p3/2 of surface Si bonded to H and 2 Ge, and to O of the species", "r²SCAN": 1.1, "HSE06": 1.06, "PBEsol": 0.95}, {"member": "S", "note": "2p3/2 of surface Si bonded to H, Si and Ge, and to S of the species; its sort is unchecked against measurements", "r²SCAN": 0.71, "HSE06": 0.7, "PBEsol": 0.61}], "agreement": {"margin": 0.1, "all methods": {"on_each_member's_sign": {"agree": 2, "disagree": 0}, "on_each_pair's_order": {"agree": 1, "disagree": 0}}, "HSE06 against r²SCAN": {"on_each_member's_sign": {"agree": 2, "disagree": 0}, "on_each_pair's_order": {"agree": 1, "disagree": 0}, "mean_difference": -0.025, "mean_absolute_difference_as_percent_of_the_mean_size": 2.8, "mean_absolute_difference_in_changes_between_members_as_percent_of_their_mean_size": 7.7}, "PBEsol against r²SCAN": {"on_each_member's_sign": {"agree": 2, "disagree": 0}, "on_each_pair's_order": {"agree": 1, "disagree": 0}, "mean_difference": -0.125, "mean_absolute_difference_as_percent_of_the_mean_size": 13.8, "mean_absolute_difference_in_changes_between_members_as_percent_of_their_mean_size": 12.8}}}]}